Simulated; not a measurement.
{"formula": "SrAuIn", "space_group": "P-6m2", "property": "optical response and colour of a metal", "method": {"name": "r²SCAN", "program": "dft", "known_error": "In our tests on 21 metals, its reflectance near 633 nm missed the measured one by 4 percentage points in the median, but by 19 to 28 in copper, TiN and AuAl₂, and in an earlier test by 38 in VN."}, "notes": ["The spectrum is that of independent particles, without local fields or spin–orbit coupling. The free electrons' damping isn't calculated, but taken as 0.1 eV. The transitions between bands are smeared by 0.1 eV, and their lifetimes, which would smooth peaks and dips, are left out.", "A reflectance is a flat surface's at normal incidence, and the colour is that of its mirror reflection in daylight. They and ε are means over polarisations. The film is free-standing and has that mean ε, and the sunlight is AM1.5G. The sphere is far smaller than the wavelength, and a value for a range is a mean over photon energy.", "r²SCAN puts the filled d bands of Au too high, so any transitions from them begin too low, in a true metal by some tenths of an eV.", "The lowest plasmon is taken as the first energy at which ε₁ rises through zero with an ε₂ under 2, or under 5 if that zero is sharp. The strongest peak of energy loss can lie far higher."], "caution": "The crystal's structure or ground state is in some doubt; see the notes after the results.", "structure": {"cell": {"a": 4.831, "c": 4.105}, "sites": [["Sr", "1a", 0, 0, 0], ["Au", "1d", "1/3", "2/3", 0.5], ["In", "1f", "2/3", "1/3", 0.5]], "relaxed_in": "r²SCAN", "starting_structure": "a calculated one from the Alexandria database"}, "values": {"unscreened_plasma_energy_of_free_electrons_eV": 5.17, "least_unscreened_plasma_energy_over_polarisations_eV": 5.05, "polarisation_of_plasmon_and_onset": "along c", "lowest_plasmon_eV": 2.18, "interband_onset_eV": null, "width_of_clear_window_above_plasmon_eV": 0.0, "reflectance_percent": {"450 nm": 56, "550 nm": 55, "633 nm": 66, "650 nm": 67}, "permittivity_at_633_nm": {"ε1": -10, "ε2": 14}, "interband_ε2": {"0.5 eV": 47, "0.75 eV": 14, "1 eV": 15, "1.25 eV": 26, "1.5 eV": 20, "2 eV": 13, "3 eV": 2.9, "5 eV": 5.5}, "plasmonic_quality_−ε1/ε2_at_633_nm": 0.7, "colour_CIELAB": {"L*": 81, "a*": 5, "b*": 3, "C*": 6}, "sunlight_absorbed_by_an_opaque_piece_percent": 34, "daylight_through_a_10_nm_film_percent": 42, "width_of_hyperbolic_range_eV": 0.0, "absorption_of_a_small_sphere_in_water_um2_per_um3": {"400 to 700 nm": 40, "700 to 1350 nm": 6.3}, "mean_interband_ε2_from_800_to_2500_nm": 21}, "ground_state": {"method": "r²SCAN", "program": "dft", "energy_above_hull_meV_per_atom": 34, "magnetic_order": "none"}, "notes_on_the_results": {"notes": ["The free electrons' plasma energy is 5.17 eV (5.2 across c and 5.1 along c). The plasmon is given for light polarised along c, since no other principal axis has a lower one. With the transitions between bands, the lowest plasmon lies at 2.18 eV, where that polarisation's ε₁ rises through zero and ε₂, with the free electrons' part, is 1.7. By axis, the lowest plasmons are: 3.34 eV (a zero at 0.97 eV is too damped) across c and 2.18 eV along c.", "Up to 8 eV, the mean ε₂ of the transitions between bands has local peaks of 47 at 0.4 eV, 26 at 1.2 eV and 6.8 at 3.9 eV. For light polarised along c, the ε₂ of the transitions between bands is already over 1 at 0.3 eV, the lowest energy that is looked at, so no onset is given. It is over 1 at the plasmon, so no clear window, in which it would stay under 1, opens there.", "At 633 nm, depending on the polarisation, it reflects 69% across c and 61% along c, a contrast of 8 points.", "Between 0.5 and 5 eV, a small sphere of it in water absorbs with its most prominent peak at 3.06 eV, where its cross-section for each volume is 109 μm² per μm³ and ε is −3.2 + 2.1i for the polarisation that absorbs most. The sphere's plasmon needs ε₁ near −3.5 and a small ε₂.", "From 5.83 eV to 7.69 eV, ε₁ is negative for one polarisation and positive for another, and that is the widest of several such stretches. But to count as hyperbolic it has to be larger in size than ε₂ in both, and no such range is 0.05 eV wide. Within that stretch it comes nearest at 7.56 eV, where ε is −0.89 + 1.4i across c and 1.4 + 3.1i along c.", "The remaining notes are on the crystal's structure and ground state.", "The crystal lies 34 meV per atom above another structure of this formula, one from the Materials Project in space group Pnma."]}, "run_times": {"this_property": ["r²SCAN single point with independent-particle optics (3 atoms, 891 k-points, 51 bands, k·p interpolation between the k-points): 48 s on 4 vCPUs (Intel Xeon)."]}}